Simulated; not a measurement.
{"formula": "Pt6Zn5Si", "space_group": "Immm", "property": "electric field gradients and quadrupole couplings", "method": {"name": "r²SCAN", "program": "dft", "known_error": "These runs use's own PAW data, which differ from the ground state's."}, "notes": ["The gradients are for atoms at rest. Vzz is the tensor's principal value of largest size. A coupling is the size of eQVzz/h, for the isotope's tabulated quadrupole moment Q (Stone, IAEA, INDC(NDS)-0833, 2021). A site's number counts its element's sites in the structure's order.", "Spin–orbit coupling is left out, which can move the gradients at and beside Pt. In our tests it moved some heavy elements' by next to nothing, and Bi's in Bi₂Se₃ by over half."], "caution": "Some of these results are doubtful; see the notes after them.", "values": {"sites": {"Pt1": {"Vzz_1e21_V_per_m2": 11.9, "asymmetry": 0.41, "Vzz_axis": "along b"}, "Pt2": {"Vzz_1e21_V_per_m2": 12.7, "asymmetry": 0.21, "Vzz_axis": "along b"}, "Zn1": {"Vzz_1e21_V_per_m2": 2.53, "asymmetry": 0.78, "isotope": "67Zn", "quadrupole_coupling_size_MHz": 7.48, "highest_NQR_line_MHz": 2.05}, "Zn2": {"Vzz_1e21_V_per_m2": -2.51, "asymmetry": 0.45, "isotope": "67Zn", "quadrupole_coupling_size_MHz": 7.41, "highest_NQR_line_MHz": 2.14}, "Zn3": {"Vzz_1e21_V_per_m2": -3.12, "asymmetry": 0.91, "isotope": "67Zn", "quadrupole_coupling_size_MHz": 9.2, "highest_NQR_line_MHz": 2.47}, "Si": {"Vzz_1e21_V_per_m2": -0.66, "asymmetry": 0.78}}}, "structure": {"cell": {"a": 4.034, "b": 7.018, "c": 11.955}, "sites": [["Pt", "4g", 0, 0.2818, 0], ["Pt", "8l", 0, 0.2325, 0.3369], ["Zn", "2b", 0, 0.5, 0.5], ["Zn", "4i", 0, 0, 0.1549], ["Zn", "4j", 0.5, 0, 0.3141], ["Si", "2c", 0.5, 0.5, 0]], "relaxed_in": "r²SCAN", "starting_structure": "a calculated one from the Alexandria database"}, "ground_state": {"method": "r²SCAN", "program": "dft", "energy_above_hull_meV_per_atom": 24, "magnetic_order": "none"}, "notes_on_the_results": {"notes": ["At Pt1, a coarser mesh of k-points changes the gradient by 7%.", "By Löwdin's projections in the DFT code, Pt1's d orbitals hold 9.17 electrons, and dxy + dx²−y² − (dxz + dyz)/2 − dz² is −0.07, with z along the axis of Vzz; Pt2's d orbitals hold 9.24 electrons, and dxy + dx²−y² − (dxz + dyz)/2 − dz² is −0.07, with z along the axis of Vzz. These counts move charge from anions to cations, so they compare only between sites with like neighbours, and to about 0.03 electron. A positive imbalance makes Vzz more positive, but uneven p orbitals, which aren't counted, often outweigh it.", "The gradient at Pt1 and Pt2 is what is left of large parts that cancel.", "At Zn1, Zn2, Zn3 and Si, a coarser mesh of k-points may change the gradient by up to a quarter, or by 0.04 × 10²¹ V/m² where it is small.", "We haven't compared a gradient at Pt1 and Pt2 with measurement, so the known error doesn't cover it.", "Where the asymmetry is near 1, Vzz's sign and axis say little."]}, "run_times": {"this_property": ["r²SCAN single point with electric field gradients (12 atoms, 1,152 k-points): 33 s on 4 vCPUs (Intel Xeon).", "r²SCAN single point with electric field gradients on a coarser k-mesh as a check (12 atoms, 540 k-points): 32 s on 4 vCPUs (Intel Xeon).", "r²SCAN single point (12 atoms, 540 k-points): 17 s on 16 vCPUs (AMD EPYC).", "Together these used 8.9 vCPU-minutes."]}}